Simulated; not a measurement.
{"formula": "CsSrAsCl6", "space_group": "P312", "property": "relaxed structure and formation energy", "method": {"name": "r²SCAN+rVV10", "program": "dft"}, "notes": ["A learned potential took the relaxation's first steps, and DFT finished it. No distortion of lower symmetry was looked for, except any that an order of spins or orbitals brings, so the crystal may be unstable against one.", "The hull is built from a list of measured and predicted phases of these elements, in the same method. Most of those were relaxed by a learned potential and then loosely by DFT, which in a few left the potential's cell as it was.", "The formation energy is relative to bcc Cs, fcc Sr (ferromagnetic in r²SCAN+rVV10, unlike the real metal; the moments lower that metal by about 8 meV per Sr atom), grey As and Cl₂ molecules.", "Our list of phases has no other structure of this formula, so none was compared.", "The gap of a halide in r²SCAN+rVV10 is typically 25 to 35% too narrow, by our tests."], "values": {"formation_energy_eV_per_atom": -1.826, "energy_above_hull_meV_per_atom": 118, "cohesive_energy_eV_per_atom": 3.34, "band_gap_eV": 3.88, "gap_is_direct": false, "least_direct_gap_eV": 3.96, "density_g_per_cm3": 2.64, "volume_Å3_per_atom": 35.52, "magnetic_order": "none", "dimensions_of_bonding": 3, "is_polar": false, "nearest_neighbours_Å": {"As–Cl": 2.51, "Sr–Cl": 2.87, "Cs–Cl": 3.43}, "neighbours": {"Cs": "6 Cl at 3.43 Å [CsCl₆ octahedron, angles 83 to 103°]", "Sr": "6 Cl at 2.87 Å [SrCl₆ octahedron, angles 75 to 96°]", "As": "6 Cl at 2.51 Å [AsCl₆ octahedron, angles 88 to 94°]", "Cl": "1 As at 2.51 Å, 1 Sr at 2.87 Å and 1 Cs at 3.43 Å"}, "lowest_mixture_of_other_formulas": [{"formula": "Cs3As2Cl9", "space_group": "P-3m1", "share_of_atoms": 0.518, "formation_energy_eV_per_atom": -1.607, "structure_is_from": "the Materials Project"}, {"formula": "SrCl2", "space_group": "Pnma", "share_of_atoms": 0.333, "formation_energy_eV_per_atom": -2.932, "structure_is_by_analogy": true}, {"formula": "AsCl3", "space_group": "P2_12_12_1", "share_of_atoms": 0.148, "formation_energy_eV_per_atom": -0.905, "structure_is_from": "the Materials Project"}], "energy_above_that_mixture_meV_per_atom": 118}, "structure": {"cell": {"a": 7.075, "c": 7.373}, "sites": [["Cs", "1a", 0, 0, 0], ["Sr", "1d", "1/3", "2/3", 0.5], ["As", "1f", "2/3", "1/3", 0.5], ["Cl", "6l", 0.3884, 0.0392, 0.7006]], "relaxed_in": "r²SCAN+rVV10", "before_relaxation": {"source": "a calculated one from the Alexandria database", "space_group": "P312", "cell": {"a": 7.202, "c": 7.572}, "sites": [["Cs", "1a", 0, 0, 0], ["Sr", "1d", "1/3", "2/3", 0.5], ["As", "1f", "2/3", "1/3", 0.5], ["Cl", "6l", 0.3922, 0.0393, 0.6966]]}}, "notes_on_the_results": {"notes": ["Through its 6 Cl, Sr shares edges with 3 As. Through its 6 Cl, As shares edges with 3 Sr. That count leaves out Cs.", "The SrCl₂ in the mixture lies 9 meV per atom below a measured form, which is in space group Fm-3m (COD 1541509).", "No moments survive from a start with parallel spins.", "The band gap is indirect, from A to a point near k = (0.33, 0.33, 0.29). The least direct gap lies at a point near k = (0.33, 0.33, 0.29). Here k is in the reciprocal axes of the conventional cell."], "on_the_method": {"known_error": "On compounds with a large volume per atom in our tests, it missed measured formation enthalpies by 0.06 eV per atom and volumes by 1.7% on average. Its competing phases and elements may have used any of our builds. Put on one zero, their energies agreed within 0.13 meV per atom in nine of ten, but about one magnetic run in fifty ended in another state."}}, "run_times": {"relaxation_and_ground_state": ["The learned potential PET-MAD, first guess at the structure, which DFT may not use (9 atoms): 9 s on 4 vCPUs (AMD EPYC).", "r²SCAN+rVV10 single point (9 atoms, 48 k-points, spin-polarised): 24 s on 4 vCPUs (Intel Xeon).", "r²SCAN+rVV10 relaxation (9 atoms, 48 k-points, 7 steps): 38 s on 4 vCPUs (Intel Xeon).", "r²SCAN+rVV10 relaxation (9 atoms, 150 k-points, 2 steps): 16 s on 16 vCPUs (Intel Xeon).", "r²SCAN+rVV10 single point with band energies, 2 runs (9 atoms, 48 k-points): 22 s (bands at 11 k-points) and 37 s (bands at 34 k-points) on 4 vCPUs (Intel Xeon).", "Together these used 13 vCPU-minutes."]}}